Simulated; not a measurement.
{"formula": "BaYAgSe3", "space_group": "Cmcm", "property": "point defect", "of": {"defect": "N on Se's site", "site": ["Se", "4c", 0, 0.0787, 0.25]}, "method": {"name": "HSE06 supercell at one k-point, with the atoms held where r²SCAN+rVV10 left them after a search in PBEsol, and corrected for its size", "program": "VASP 6.6.1, with our DFT code for the band gap and the permittivities, and pydefect 0.10.1 for the correction", "known_error": "Only two deep acceptors' levels were checked, which were 0.06 and 0.13 eV deeper than measured."}, "notes": ["Charges from +3 to −1 were calculated, in a supercell of 48 atoms whose images lie 9.5 Å apart. There, at one mean-value k-point, away from Γ, VASP relaxed 15 defect structures with PBEsol, and then, with r²SCAN+rVV10, the best at each charge that the defect held. A relaxation stops, often at its first step in the second functional, once it is predicted to gain under 4 meV more in the first or 8 meV in the second, and that gain is counted. One that runs out of steps may have up to 50 meV left. The size correction (after Kumagai and Oba) uses a static permittivity of 12.8 to 16.5 by axis. Of two sites it is on the one that is lowest at a charge of −1, by 0.28 eV in PBEsol. Its other charges were started only there, and on another site its levels may differ.", "Only the nearest neighbours are listed, so longer bonds may be left out.", "The remaining notes are on the crystal's structure and ground state.", "r²SCAN+rVV10 puts Cu's and Ag's filled d levels too high, so such a compound's gap is typically 0.6 to 1.1 eV too narrow, and can close."], "caution": "Some of these results are doubtful; see the notes after them.", "values": {"host_band_gap_eV": 2.07, "stable_charges": [2, -1], "further_charges_may_be_stable": true, "transition_levels": [{"charges": "+2/-1", "above_valence_band_eV": 0.04, "below_conduction_band_eV": 2.03}]}, "structure": {"cell": {"a": 4.253, "b": 14.098, "c": 10.678}, "sites": [["Ag", "4c", 0, 0.4682, 0.25], ["Ba", "4c", 0, 0.7503, 0.25], ["Y", "4a", 0, 0, 0], ["Se", "4c", 0, 0.0787, 0.25], ["Se", "8f", 0, 0.3629, 0.0494]], "relaxed_in": "r²SCAN+rVV10", "starting_structure": "a measured one from the Crystallography Open Database"}, "ground_state": {"method": "r²SCAN+rVV10", "program": "our DFT code", "energy_above_hull_meV_per_atom": 0, "magnetic_order": "none"}, "notes_on_the_results": {"notes": ["VASP then ran HSE06 on four of the defect's structures and on the perfect cell, with the atoms held. Those are the states that were stable in r²SCAN or might become so, and the hybrid hasn't tested any other charge. The valence-band top is the perfect cell's highest level, moved by r²SCAN's step from its k-point to the true top, and the gap of 2.1 eV is HSE06's by our DFT code.", "As the Fermi level rises through the gap, the defect's charge goes from +2 to −1. (+2/−1) lies 0.04 eV above the valence-band top and 2.03 eV below the conduction-band bottom. It takes more than one electron at once, but there the charge +1 lies 0.04 eV higher and 0 lies 0.01 eV higher by a hydrogen-like estimate, so near that a negative U isn't shown.", "Counting from the valence-band top, the study from r²SCAN+rVV10's energies, in the same gap, has (0/−1) shallow, about 0.031 eV from the valence-band top by a hydrogen-like model.", "At a charge of −1, it has 2 Y at 2.28 Å, 2 Ag at 2.40 Å and 2 Ba at 3.10 to 3.21 Å, where Se had 2 Ag at 2.64 Å, 2 Y at 2.89 Å and 2 Ba at 3.22 Å. At a charge of +2, with one unpaired electron and 51% of the atoms' spin on one N, it has 1 Se at 1.89 Å, 1 Ag at 2.18 Å, 1 Y at 2.26 Å and 1 Ba at 2.92 Å, where Se had 2 Ag at 2.64 Å, 2 Y at 2.89 Å and 2 Ba at 3.22 Å (of which 1 Ag is now 4.06 Å away, 1 Ba is now 4.06 Å away and 1 Y is now 4.69 Å away), and lies 1.8 Å off the site.", "In HSE06 some of the charge is in a band at a charge of 0, so that state is left out.", "That near the valence-band top, and at so high a charge, (+2/−1) may not lie in the gap at all, given the error of the correction for the cell's size.", "A charge of 0 came out stable in r²SCAN, and here its energy is only an estimate, so the level that skips it may be false."]}, "run_times": {"this_property": ["Our DFT code, r²SCAN single point, 2 runs (12 atoms): 15 s (48 k-points) and 25 s (144 k-points) on 4 vCPUs (AMD EPYC).", "Our DFT code, r²SCAN single point with band energies (12 atoms, 48 k-points, bands at 52 k-points): 10 s on 16 vCPUs (AMD EPYC).", "Our DFT code, r²SCAN single point with band energies, 2 runs (12 atoms): 11 s (48 k-points, bands at 8 k-points) and 13 s (81 k-points, bands at 4 k-points) on 4 vCPUs (AMD EPYC).", "Our DFT code, HSE06 single point (12 atoms, 48 k-points): 1.8 min on 16 vCPUs (AMD EPYC).", "Our DFT code, r²SCAN DFPT Γ-point phonons, permittivity and Born charges with their ground state (12 atoms, 81 k-points, further k-points of its own for the field's response): 76 s on 16 vCPUs (AMD EPYC).", "pydefect, finite-size charge corrections, 19 runs: 2 to 3 s each on 4 vCPUs, summing to 42 s.", "Its runs, timed or not, include those on the perfect crystal, and the semilocal search for the defect's structures."]}}